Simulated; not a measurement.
{"formula": "SrMg2PtGe", "space_group": "I4mm", "property": "electric field gradients and quadrupole couplings", "method": {"name": "r²SCAN", "program": "dft", "known_error": "These runs use's own PAW data, which differ from the ground state's."}, "notes": ["The gradients are for atoms at rest. Vzz is the tensor's principal value of largest size. A coupling is the size of eQVzz/h, for the isotope's tabulated quadrupole moment Q (Stone, IAEA, INDC(NDS)-0833, 2021).", "Spin–orbit coupling is left out, which can move the gradients at and beside Pt. In our tests it moved some heavy elements' by next to nothing, and Bi's in Bi₂Se₃ by over half.", "We haven't compared a gradient at Pt with measurement, so the known error doesn't cover it."], "caution": "Some of these results are doubtful; see the notes after them.", "structure": {"cell": {"a": 4.455, "c": 11.32}, "sites": [["Sr", "2a", 0, 0, 0], ["Mg", "4b", 0, 0.5, 0.2474], ["Pt", "2a", 0, 0, 0.3829], ["Ge", "2a", 0, 0, 0.6016]], "relaxed_in": "r²SCAN", "starting_structure": "a calculated one from the Open Quantum Materials Database"}, "values": {"sites": {"Sr": {"Vzz_1e21_V_per_m2": 5.97, "asymmetry": 0.0, "isotope": "87Sr", "quadrupole_coupling_size_MHz": 44.0, "highest_NQR_line_MHz": 7.33}, "Mg": {"Vzz_1e21_V_per_m2": -0.9, "asymmetry": 0.55, "isotope": "25Mg", "quadrupole_coupling_size_MHz": 4.35, "highest_NQR_line_MHz": 1.24}, "Pt": {"Vzz_1e21_V_per_m2": -19.4, "asymmetry": 0.0, "Vzz_axis": "along c (towards a neighbouring Ge)"}, "Ge": {"Vzz_1e21_V_per_m2": 4.31, "asymmetry": 0.0, "isotope": "73Ge", "quadrupole_coupling_size_MHz": 20.4, "highest_NQR_line_MHz": 3.41}}}, "ground_state": {"method": "r²SCAN", "program": "dft", "energy_above_hull_meV_per_atom": 50, "magnetic_order": "none"}, "notes_on_the_results": {"notes": ["By Löwdin's projections in the DFT code, Pt's d orbitals hold 9.35 electrons, and dxy + dx²−y² − (dxz + dyz)/2 − dz² is +0.11, with z along the axis of Vzz. These counts move charge from anions to cations, so they compare only between sites with like neighbours, and to about 0.03 electron. A positive imbalance makes Vzz more positive, but uneven p orbitals, which aren't counted, often outweigh it.", "The gradient at Pt is what is left of large parts that cancel.", "At Sr, Mg and Ge, a coarser mesh of k-points may change the gradient by up to a quarter, or by 0.04 × 10²¹ V/m² where it is small."]}, "run_times": {"this_property": ["r²SCAN single point with electric field gradients (5 atoms, 3,888 k-points): 82 s on 4 vCPUs (Intel Xeon).", "r²SCAN single point with electric field gradients on a coarser k-mesh as a check (5 atoms, 1,600 k-points): 27 s on 4 vCPUs (Intel Xeon).", "r²SCAN single point (5 atoms, 864 k-points): 19 s on 4 vCPUs (AMD EPYC).", "Together these used 8.5 vCPU-minutes."]}}